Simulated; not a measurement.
{"formula": "Ba3Zr2O7", "space_group": "I4/mmm", "property": "relaxed structure and formation energy", "method": {"name": "r²SCAN", "program": "dft", "known_error": "On oxides and halides in our tests, it missed measured formation enthalpies by 0.07 eV per atom and volumes by 1% on average. Its competing phases and elements may have used any of our builds. Put on one zero, their energies agreed within 0.13 meV per atom in nine of ten, but about one magnetic run in fifty ended in another state."}, "notes": ["A learned potential took the relaxation's first steps, and DFT finished it. No distortion of lower symmetry was looked for, except any that an order of spins or orbitals brings, so the crystal may be unstable against one.", "The hull is built from a list of measured and predicted phases of these elements, in the same method. Most of those were relaxed by a learned potential and then loosely by DFT, which in a few left the potential's cell as it was.", "In our tests the cohesive energies of 22 transition metals missed by 0.4 eV per atom on average, and a compound carries its elements' errors in proportion.", "A label such as Ba1 counts that element's sites, in the structure's order.", "The formation energy is relative to bcc Ba, ω-Zr (lower in r²SCAN than its usual form) and O₂ molecules.", "Our list of phases has no other structure of this formula, so none was compared.", "The relaxed crystal is itself among the listed phases, one from the Materials Project.", "The gap in r²SCAN is typically 20 to 30% too narrow, by our tests."], "structure": {"cell": {"a": 4.204, "c": 21.853}, "sites": [["Ba", "2a", 0, 0, 0], ["Ba", "4e", 0, 0, 0.186], ["Zr", "4e", 0, 0, 0.4027], ["O", "2b", 0, 0, 0.5], ["O", "4e", 0, 0, 0.307], ["O", "8g", 0, 0.5, 0.0962]], "relaxed_in": "r²SCAN", "before_relaxation": {"source": "a calculated one from the Materials Project", "space_group": "I4/mmm", "cell": {"a": 4.211, "c": 21.947}, "sites": [["Ba", "2a", 0, 0, 0], ["Ba", "4e", 0, 0, 0.1859], ["Zr", "4e", 0, 0, 0.403], ["O", "2b", 0, 0, 0.5], ["O", "4e", 0, 0, 0.3075], ["O", "8g", 0, 0.5, 0.0961]]}}, "values": {"formation_energy_eV_per_atom": -3.473, "energy_above_hull_meV_per_atom": 0, "cohesive_energy_eV_per_atom": 6.59, "band_gap_eV": 3.72, "gap_is_direct": false, "least_direct_gap_eV": 3.83, "density_g_per_cm3": 6.08, "volume_Å3_per_atom": 16.09, "magnetic_order": "none", "dimensions_of_bonding": 3, "is_polar": false, "nearest_neighbours_Å": {"Zr–O": 2.09, "Ba–O": 2.64}, "neighbours": {"Ba1": "12 O at 2.97 Å [BaO₁₂ cuboctahedron]", "Ba2": "9 O (1 at 2.64, 4 at 2.88 and 4 at 2.98 Å)", "Zr": "6 O (1 at 2.09, 4 at 2.10 and 1 at 2.13 Å) [ZrO₆ octahedron]", "O1": "2 Zr at 2.13 Å (180° apart) and 4 Ba at 2.97 Å", "O2": "1 Zr at 2.09 Å and 5 Ba (1 at 2.64 and 4 at 2.98 Å)", "O3": "2 Zr at 2.10 Å (179° apart) and 4 Ba (2 at 2.88 and 2 at 2.97 Å)"}, "shortest_distances_of_other_pairs_Å": {"Ba–Zr": 3.55}, "lowest_mixture_of_other_formulas": [{"formula": "Ba4Zr3O10", "space_group": "I4/mmm", "share_of_atoms": 0.708, "formation_energy_eV_per_atom": -3.509, "structure_is_from": "Alexandria"}, {"formula": "Ba2ZrO4", "space_group": "I4/mmm", "share_of_atoms": 0.292, "formation_energy_eV_per_atom": -3.38, "structure_is_from": "the Materials Project"}], "energy_above_that_mixture_meV_per_atom": -1}, "notes_on_the_results": {"notes": ["Through its 12 O, Ba1 shares faces with 6 Ba and 8 Zr, and corners with 12 Ba. Through its 9 O, Ba2 shares faces with 5 Ba and 4 Zr, edges with 4 Ba, and corners with 8 Ba and 1 Zr. Through its 6 O, Zr shares faces with 8 Ba, and corners with 1 Ba and 5 Zr (Zr–O–Zr 179 to 180°).", "No moments survive from a start with parallel spins.", "The band gap is indirect, from the zone-boundary point k = (0.5, 0.5, 0) to Γ. The least direct gap lies at Γ. Here k is in the reciprocal axes of the conventional cell."]}, "run_times": {"relaxation_and_ground_state": ["The learned potential PET-MAD, first guess at the structure, which DFT may not use (12 atoms): 15 s on 4 vCPUs (AMD EPYC).", "r²SCAN single point, 2 runs (12 atoms): 7 s (64 k-points, spin-polarised) and 7 s (243 k-points) on 4 vCPUs.", "r²SCAN relaxation (12 atoms, 64 k-points, 5 steps): 8 s on 16 vCPUs (Intel Xeon).", "r²SCAN single point with band energies, 2 runs (12 atoms, 64 k-points): 5 s (bands at 12 k-points) and 15 s (bands at 47 k-points) on 4 vCPUs.", "Together these used 5.4 vCPU-minutes."]}}